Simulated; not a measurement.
{"formula": "InTiMoO6", "space_group": "P4_2nm", "property": "band gap and magnetic moments under pressure", "method": {"name": "r²SCAN+U (U = 1.4 eV on Ti and 2.7 eV on Mo), from cells of slightly less and more volume with the shape and atoms relaxed, at 0 K", "program": "dft", "known_error": "In our tests of r²SCAN on nine mostly stiff crystals without moments, the gap's dE/d ln V was on average 1.0 eV from the measured one and its dE/dP 7 meV per GPa, though a soft crystal's error per GPa can be many times that, and those tests say nothing of a magnet's slopes."}, "notes": ["The remaining notes are on the crystal's structure and ground state.", "The gap in r²SCAN+U may be too narrow, but a U on Mo or W can also open a gap in a crystal that is really a metal.", "r²SCAN+U can choose the wrong magnetic order, or give one to a crystal that really has none.", "A U can give moments to a compound with one d electron that really has none, as it does the metal SrVO₃, and VO₂, whose ions really pair."], "caution": "Some of these results are doubtful; see the notes after them.", "values": {"gap_slope_with_pressure_meV_per_GPa": -2.0, "gap_slope_with_log_volume_eV": 0.45, "least_direct_gap_slope_with_log_volume_eV": 0.58, "log_moment_slope_with_log_volume": 0.48, "hydrostatic_bulk_modulus_GPa": 219}, "structure": {"cell": {"a": 4.676, "c": 9.444}, "sites": [["In", "2a", 0, 0, 0], ["Ti", "2a", 0, 0, 0.339], ["Mo", "2a", 0, 0, 0.6665], ["O", "4c", 0.1833, 0.1833, 0.498], ["O", "4c", 0.2079, 0.2079, 0.8224], ["O", "4c", 0.2119, 0.2119, 0.1785]], "relaxed_in": "r²SCAN+U (U = 1.4 eV on Ti and 2.7 eV on Mo)", "starting_structure": "a calculated one from the Alexandria database"}, "ground_state": {"method": "r²SCAN+U", "program": "dft", "energy_above_hull_meV_per_atom": 30, "band_gap_eV": 1.83, "magnetic_order": "antiferromagnetic"}, "notes_on_the_results": {"notes": ["With 2% less and more volume (steps of 0.02 in ln V), and the shape and atoms relaxed, in the same magnetic order, the pressure changes by +4.60 and −4.17 GPa, which is a bulk modulus of 219 GPa. Each 1% of volume changes a by 0.38% and c by 0.25%.", "The r²SCAN+U gap changes by −8 meV when squeezed and by +10 meV when stretched, so dE/d ln V is 0.45 eV and dE/dP is −2.0 meV per GPa.", "The least direct gap changes by −10 meV when squeezed and by +13 meV when stretched, so its dE/d ln V is 0.58 eV and its dE/dP is −2.6 meV per GPa.", "The integral of the spin density's size, which is 0.13 μB per atom, changes by −0.92% when squeezed and by +1.00% when stretched, so d ln m/d ln V is 0.48.", "A slope of under 1 eV in the volume is within the method's error, so even its sign is unsure."]}, "run_times": {"this_property": ["r²SCAN+U relaxation in a fixed cell, 5 runs (36 atoms, 100 k-points, spin-polarised): from 2.0 min (5 steps) to 3.1 min (6 steps) on 16 vCPUs (Intel Xeon), summing to 12 min.", "r²SCAN+U single point with band energies, 3 runs (36 atoms, 100 k-points, bands at 34 k-points, spin-polarised): 47 s to 2.5 min each on 16 vCPUs (Intel Xeon), summing to 4.9 min.", "Together these used 4.4 vCPU-hours."]}}